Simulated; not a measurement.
{"material": "amorphous Ge₄₆Sb₁₉As₅Te₃₀", "nominal_atomic_percent": {"As": 5.0, "Ge": 46.0, "Sb": 19.0, "Te": 30.0}, "how_its_cells_were_made": "A learned potential (a NEP) cooled 6 melts of about 100 atoms (starting temperature 1200 K) at 0.7 K/ps, under 0.3 GPa, and another, PET-MAD, annealed them. VASP, in r²SCAN+rVV10 without spin, then relaxed each glass's atoms and volume at 0 K. The melts were cooled under a load, which was chosen to bring six trial glasses near their measured densities. So fast a quench leaves more disorder than a real glass has, and the composition may really crystallise or unmix.", "cells": 6, "density": {"method": "The volume that VASP's r²SCAN+rVV10 gave after the learned potential's quench.", "known_error": "It was about 4% under the measured density in 32 chalcogenide glasses and films.", "g_per_cm3": 5.57}, "thermal_conductivity": {"method": "Calculated by the harmonic theory of Allen and Feldman, in r²SCAN+rVV10 without spin, by our plane-wave PAW DFT code. That relaxed each cell's atoms again at its volume, to 0.003 eV/Å, and found its force constants by perturbation theory, at 300 eV and Γ. They were interpolated to 4×4×4 wavevectors. The long-ranged forces of the Born charges are left out in every cell, where the filled and empty levels at that k-point, which may be a defect's, lie within 0.5 eV, and the levels there are smeared by 0.05 eV. A mode's diffusivity sums its couplings to the others by the heat flux, and we gave that sum's delta function a Gaussian's standard deviation of 0.37 to 0.39 meV, which is four spacings of the lower half of the modes. The modes have Bose–Einstein statistics, and the structure is frozen at every temperature. Anharmonicity, the long free paths of sound waves, any electrons' heat and a film's interfaces are left out.", "known_error": "It usually reads low, and it failed its check on changes. For about 35 chalcogenide glasses and films at room temperature, it gave a median of about 0.75 of the measured value, and 0.6 to 1.15 for eight in ten. Most bulk selenides read about 0.7, as did Ge₂Sb₂Te₅, the best-measured film, while one laboratory's films and two Te-rich glasses mostly read high. It followed the changes among bulk Ge–Ga–Se glasses, but among like tellurides it did worse than assuming none. Other temperatures are unchecked, and many such glasses soften or crystallise below 600 K.", "numerical_tests": "In tests on about ten chalcogenide cells, another k-point moved the value at 300 K by up to 4%, and the recommended 500 eV by about 1% at most. Leaving out the Born charges' forces lowered it by 2 to 6%. VASP's force constants, with our own sum, gave 7% more in one cell. Twice the atoms moved GeSe₂'s by −1 ± 3%.", "at_300_k_w_per_m_k": 0.171, "its_standard_error_over_the_cells": 0.006, "by_cell_at_300_k_w_per_m_k": {"1": 0.172, "2": 0.174, "3": 0.154, "4": 0.183, "5": 0.189, "6": 0.155}, "thermal_diffusivity_at_300_k_mm2_per_s": 0.126, "by_temperature_w_per_m_k": {"100 K": 0.157, "150 K": 0.165, "200 K": 0.169, "250 K": 0.17, "300 K": 0.171, "400 K": 0.172, "500 K": 0.173, "600 K": 0.173}}, "minimum_thermal_conductivity": {"method": "Cahill and Pohl's formula, for comparison, with the speeds of sound from Voigt's averages of VASP's r²SCAN+rVV10 elastic constants. For those a learned potential proposed how the ions follow a strain.", "known_error": "It reads high. For about 35 chalcogenides, the value at 300 K was a median 1.3 times the measured one, and 1.1 to 2.1 for eight in ten. Such cells' Young's moduli average about 14% under the measured ones, so the speeds are probably a little low.", "longitudinal_and_transverse_speeds_km_per_s": [2.85, 1.61], "at_300_k_w_per_m_k": 0.35, "at_high_temperature_w_per_m_k": 0.36}, "thermodynamics": {"method": "Our harmonic sums over the same r²SCAN+rVV10 modes of our DFT code, at constant volume.", "known_error": "They weren't checked against measurements. They leave out anharmonicity, expansion, the glass transition and the configurational entropy.", "heat_capacity_j_per_g_k": {"100 K": 0.189, "150 K": 0.219, "200 K": 0.232, "250 K": 0.239, "300 K": 0.243, "400 K": 0.247, "500 K": 0.249, "600 K": 0.251}, "vibrational_entropy_at_300_k_j_per_k_and_mole_of_atoms": 43.0, "zero_point_energy_mev_per_atom": 23.4}, "vibrations": {"method": "Our sums over the same harmonic r²SCAN+rVV10 modes and Allen–Feldman diffusivities of our DFT code, with the cells pooled. A participation ratio is 1 where all atoms share a mode's energy equally.", "known_error": "They weren't checked against measurements. In four cells of various glasses, VASP's wavenumbers agreed within about 5 cm⁻¹ (root mean square). So small a cell describes the lowest band poorly, and overstates a localised mode's participation ratio.", "columns": ["per cent of the modes", "their mean diffusivity in mm²/s", "per cent of the conductivity at 300 K", "their mean participation ratio at Γ"], "by_wavenumber_per_cm": {"0 to 20": [1.4, 0.692, 8.1, 0.23], "20 to 40": [8.0, 0.318, 20.8, 0.4], "40 to 60": [13.0, 0.234, 24.9, 0.45], "60 to 80": [14.5, 0.178, 21.0, 0.48], "80 to 100": [9.7, 0.12, 9.4, 0.42], "100 to 120": [4.8, 0.074, 2.9, 0.25], "120 to 140": [6.5, 0.063, 3.3, 0.25], "140 to 160": [7.7, 0.052, 3.2, 0.22], "160 to 180": [7.7, 0.039, 2.3, 0.2], "180 to 200": [6.0, 0.026, 1.2, 0.15], "200 to 220": [7.4, 0.026, 1.4, 0.13], "220 to 240": [5.4, 0.017, 0.7, 0.11], "240 to 260": [4.7, 0.016, 0.5, 0.1], "260 to 280": [2.5, 0.008, 0.2, 0.06], "280 to 300": [0.6, 0.003, 0.0, 0.04]}}, "run_times": ["r²SCAN+rVV10 relaxation, perturbation theory and Allen–Feldman sums in our DFT code, 6 runs (100 atoms): 841 to 1,171 s each on 16 vCPUs (AMD EPYC)."]}